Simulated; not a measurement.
{"formula": "K4NaCuO2S", "space_group": "P4/mmm", "property": "band gap", "method": {"name": "HSE06, without phonons or spin–orbit coupling, but for the values that name the coupling", "program": "dft", "known_error": "In our tests on 80 compounds of Cu or Ag, HSE06 missed the measured gap by 0.35 eV on average, and was usually too narrow."}, "notes": ["The remaining notes are on the crystal's structure and ground state.", "r²SCAN binds monovalent Cu in oxides too weakly against divalent Cu and the metal, by about 0.1 eV for each Cu atom in our test against measurement. So it makes Cu₂O unstable against CuO and Cu, though the real one is stable."], "values": {"band_gap_eV": 2.67, "gap_type": "indirect", "valence_top_at": "Z", "conduction_bottom_at": "Γ", "least_direct_gap_eV": 2.71, "least_direct_gap_at": "Γ", "band_gap_with_spin_orbit_eV": 2.63}, "structure": {"cell": {"a": 5.275, "c": 7.992}, "sites": [["K", "4i", 0, 0.5, 0.2447], ["Na", "1a", 0, 0, 0], ["Cu", "1b", 0, 0, 0.5], ["O", "2g", 0, 0, 0.277], ["S", "1c", 0.5, 0.5, 0]], "relaxed_in": "r²SCAN+rVV10", "starting_structure": "a calculated one from the Open Quantum Materials Database"}, "ground_state": {"method": "r²SCAN+rVV10", "program": "dft", "energy_above_hull_meV_per_atom": 38, "band_gap_eV": 1.46, "magnetic_order": "none"}, "notes_on_the_results": {"notes": ["The gap with spin–orbit coupling is HSE06's, less the 0.04 eV that the coupling takes from the gap in r²SCAN on this structure."]}, "run_times": {"this_property": ["HSE06 single point (9 atoms, 64 k-points): 20 s on 16 vCPUs (Intel Xeon).", "r²SCAN single point, 2 runs (9 atoms): 7 s (36 k-points) and 10 s (245 k-points) on 4 vCPUs (Intel Xeon).", "r²SCAN single point with band energies, 2 runs (9 atoms, 36 k-points): 5 s (bands at 6 k-points) and 8 s (bands at 40 k-points) on 4 vCPUs (Intel Xeon).", "r²SCAN+SOC single point with band energies (9 atoms, 36 k-points, with a search for the band edges over many further k-points): 10 s on 16 vCPUs (Intel Xeon).", "Together these used 10 vCPU-minutes.", "Of these, the runs added for a study of the band edges with spin–orbit coupling (methods run: r²SCAN, r²SCAN+SOC) used 4.7 vCPU-minutes.", "A calculation may also rest on runs that weren't added for it."]}}